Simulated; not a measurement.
{"formula": "Y3Mn4Ge4", "space_group": "Immm", "property": "relaxed structure and formation energy", "method": {"name": "r²SCAN", "program": "dft", "known_error": "On magnetic metals in our tests, it missed measured formation enthalpies by 0.08 eV per atom and volumes by 2% on average. Its competing phases and elements may have used any of our builds. Put on one zero, their energies agreed within 0.13 meV per atom in nine of ten, but about one magnetic run in fifty ended in another state."}, "notes": ["A learned potential took the relaxation's first steps, and DFT finished it. No distortion of lower symmetry was looked for, except any that an order of spins or orbitals brings, so the crystal may be unstable against one.", "The hull is built from a list of measured and predicted phases of these elements, in the same method. Most of those were relaxed by a learned potential and then loosely by DFT, which in a few left the potential's cell as it was.", "In our tests the cohesive energies of 22 transition metals missed by 0.4 eV per atom on average, and a compound carries its elements' errors in proportion.", "The states at the Fermi level are averaged over about 0.1 eV.", "A label such as Y1 counts that element's sites, in the structure's order.", "The formation energy is relative to hcp Y (ferromagnetic in r²SCAN, unlike the real metal; the moments lower that metal by about 40 meV per Y atom), antiferromagnetic δ-Mn (lower in r²SCAN than its usual form) and diamond Ge.", "Our list of phases has no other structure of this formula, so none was compared.", "r²SCAN can give a metal moments that are too large, or that the real one lacks, and can choose the wrong order.", "r²SCAN's large moments on Mn made several metals' volumes over 5% too large in our tests."], "structure": {"cell": {"a": 4.21, "b": 7.116, "c": 13.907}, "sites": [["Y", "2a", 0, 0, 0], ["Y", "4j", 0.5, 0, 0.3767], ["Mn", "8l", 0, 0.3093, 0.3254], ["Ge", "4h", 0, 0.1908, 0.5], ["Ge", "4i", 0, 0, 0.2196]], "relaxed_in": "r²SCAN", "before_relaxation": {"source": "a calculated one from the Alexandria database", "space_group": "Immm", "cell": {"a": 4.115, "b": 7.078, "c": 13.701}, "sites": [["Y", "2a", 0, 0, 0], ["Y", "4j", 0.5, 0, 0.3762], ["Mn", "8l", 0, 0.3104, 0.3223], ["Ge", "4h", 0, 0.199, 0.5], ["Ge", "4i", 0, 0, 0.2209]]}}, "values": {"formation_energy_eV_per_atom": -0.665, "energy_above_hull_meV_per_atom": 0, "cohesive_energy_eV_per_atom": 4.37, "band_gap_eV": 0.0, "states_at_fermi_level_per_eV_per_atom": 0.55, "unenhanced_sommerfeld_coefficient_mJ_per_K2_per_mol_of_atoms": 1.31, "density_g_per_cm3": 6.19, "volume_Å3_per_atom": 18.94, "magnetic_order": "antiferromagnetic", "kind_of_order_is_decided_in_this_method": true, "net_moment_μB_per_formula_unit": 0.0, "dimensions_of_bonding": 3, "is_polar": false, "nearest_neighbours_Å": {"Mn–Ge": 2.57, "Y–Ge": 3.03}, "neighbours": {"Y1": "6 Ge (4 at 3.04 and 2 at 3.05 Å) and 8 Mn at 3.49 Å", "Y2": "6 Ge (2 at 3.03 and 4 at 3.04 Å), 6 Mn (2 at 3.12 and 4 at 3.13 Å) and 1 Y at 3.43 Å", "Mn": "4 Ge (1 at 2.57, 2 at 2.58 and 1 at 2.65 Å), 3 Mn (1 at 2.71 and 2 at 3.09 Å) and 5 Y (1 at 3.12, 2 at 3.13 and 2 at 3.49 Å)", "Ge1": "2 Mn at 2.57 Å, 1 Ge at 2.72 Å and 6 Y at 3.04 Å", "Ge2": "6 Mn (4 at 2.58 and 2 at 2.65 Å) and 3 Y (2 at 3.03 and 1 at 3.05 Å)"}, "lowest_mixture_of_other_formulas": [{"formula": "YMnGe", "space_group": "P4/nmm", "share_of_atoms": 0.545, "formation_energy_eV_per_atom": -0.716, "structure_is_by_analogy": true}, {"formula": "YMn2Ge2", "space_group": "I4/mmm", "share_of_atoms": 0.455, "formation_energy_eV_per_atom": -0.588, "structure_is_from": "the Materials Project"}], "energy_above_that_mixture_meV_per_atom": -7}, "notes_on_the_results": {"notes": ["The YMnGe in the mixture lies 12 meV per atom below a measured form, which is in space group Pnma (COD 1533963)."]}, "run_times": {"relaxation_and_ground_state": ["The learned potential PET-OMat, first guess at the structure, which DFT may not use (11 atoms): 8 s on 4 vCPUs (AMD EPYC).", "r²SCAN single point (11 atoms, 48 k-points, spin-polarised): 21 s on 4 vCPUs (Intel Xeon).", "r²SCAN single point, 22 runs (spin-polarised): from 6 s (11 atoms, 288 k-points, light settings) to 38 s (22 atoms, 120 k-points, light settings) on 16 vCPUs, summing to 6.5 min.", "r²SCAN relaxation, 4 runs (spin-polarised): from 14 s (11 atoms, 192 k-points, 7 steps) to 37 s (22 atoms, 96 k-points, 6 steps) on 16 vCPUs (AMD EPYC), summing to 89 s.", "r²SCAN single point with band energies (11 atoms, 432 k-points, bands at 171 k-points, spin-polarised): 45 s on 16 vCPUs (Intel Xeon).", "Together these used 2.4 vCPU-hours."]}}